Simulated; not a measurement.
{"formula": "Zr4CAs2N", "space_group": "P-3m1", "property": "optical response and colour of a metal", "method": {"name": "r²SCAN", "program": "dft", "known_error": "In our tests on 21 metals, its reflectance near 633 nm missed the measured one by 4 percentage points in the median, but by 19 to 28 in copper, TiN and AuAl₂, and in an earlier test by 38 in VN."}, "notes": ["The spectrum is that of independent particles, without local fields or spin–orbit coupling. The free electrons' damping isn't calculated, but taken as 0.1 eV. The transitions between bands are smeared by 0.1 eV, and their lifetimes, which would smooth peaks and dips, are left out.", "A reflectance is a flat surface's at normal incidence, and the colour is that of its mirror reflection in daylight. They and ε are means over polarisations. The film is free-standing and has that mean ε, and the sunlight is AM1.5G. The sphere is far smaller than the wavelength, and a value for a range is a mean over photon energy.", "The lowest plasmon is taken as the first energy at which ε₁ rises through zero with an ε₂ under 2, or under 5 if that zero is sharp. The strongest peak of energy loss can lie far higher. Over 8 eV ε₁ often grazes zero, so the plasmon can be many eV wide, and another zero could have counted. Its energy hasn't been tested against measurement."], "values": {"unscreened_plasma_energy_of_free_electrons_eV": 3.66, "least_unscreened_plasma_energy_over_polarisations_eV": 2.55, "polarisation_of_plasmon_and_onset": "across c", "lowest_plasmon_eV": 19.44, "interband_onset_eV": null, "reflectance_percent": {"450 nm": 44, "550 nm": 44, "633 nm": 48, "650 nm": 48}, "permittivity_at_633_nm": {"ε1": 3.6, "ε2": 16}, "interband_ε2": {"0.5 eV": 37, "0.75 eV": 20, "1 eV": 23, "1.25 eV": 23, "1.5 eV": 22, "2 eV": 16, "3 eV": 15, "5 eV": 8.5}, "colour_CIELAB": {"L*": 73, "a*": 3, "b*": 0, "C*": 3}, "sunlight_absorbed_by_an_opaque_piece_percent": 48, "daylight_through_a_10_nm_film_percent": 30, "width_of_hyperbolic_range_eV": 0.0, "absorption_of_a_small_sphere_in_water_um2_per_um3": {"400 to 700 nm": 15, "700 to 1350 nm": 5.9}, "mean_interband_ε2_from_800_to_2500_nm": 23}, "structure": {"cell": {"a": 3.471, "c": 12.402}, "sites": [["Zr", "2d", "1/3", "2/3", 0.101], ["Zr", "2d", "1/3", "2/3", 0.4029], ["C", "1a", 0, 0, 0], ["As", "2d", "1/3", "2/3", 0.7463], ["N", "1b", 0, 0, 0.5]], "relaxed_in": "r²SCAN", "starting_structure": "a calculated one from the Open Quantum Materials Database"}, "ground_state": {"method": "r²SCAN", "program": "dft", "energy_above_hull_meV_per_atom": 92, "magnetic_order": "none"}, "notes_on_the_results": {"notes": ["The free electrons' plasma energy is 3.66 eV (4.1 across c and 2.5 along c). The plasmon is given for light polarised across c, where the crystal conducts best. That polarisation's ε₁ first rises through zero at 1.20 eV, but with an ε₂ of 23 that is too damped to count as a plasmon. The lowest zero that is sharp, or has little loss, is the plasmon at 19.44 eV.", "For light polarised across c, the ε₂ of the transitions between bands is already over 1 at 0.3 eV, the lowest energy that is looked at, so no onset is given. A clear window, in which it stays under 1 just above the plasmon, is looked for only where the plasmon lies under 5 eV.", "The absorption of a small sphere of it in water has no strong, clear peak between 0.5 and 5 eV, but rises to 52 μm² per μm³ by 5 eV. The sphere's plasmon needs ε₁ near −3.5 and a small ε₂.", "From 3.58 eV to 5.25 eV, ε₁ is negative for one polarisation and positive for another, and that is the widest of several such stretches. But to count as hyperbolic it has to be larger in size than ε₂ in both, and no such range is 0.05 eV wide. Within that stretch it comes nearest at 3.77 eV, where ε is 2.2 + 10i across c and −3.1 + 14i along c."]}, "run_times": {"this_property": ["r²SCAN single point with independent-particle optics (8 atoms, 588 k-points, 104 bands, k·p interpolation between the k-points): 65 s on 4 vCPUs (Intel Xeon)."]}}